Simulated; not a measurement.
{"material": "amorphous Hf₀.₇Ta₀.₃O₂.₁₅ on Si", "family": "amorphous insulators on silicon, germanium and other cubic channels", "design": {"channel": "Si", "host": "Hf", "guest": "Ta", "share": 0.3, "nitrogen": 0}, "what": "one cell of amorphous Hf₀.₇Ta₀.₃O₂.₁₅", "formula": "Hf23Ta10O71", "method": "Quenched from the melt with the learned potential PET-MAD, which also gave the vibrations, and relaxed with its cell in r²SCAN (our DFT code). The gap with vibrations is from one snapshot, so its difference from the gap at rest is noisy. A gap is at Γ. It passes over one filled level for every 20 anions, and up to as many empty ones that are spread over fewer than ten atoms. The optical permittivity is from r²SCAN in VASP.", "check_against_measurements": {"summary": "This method failed its check, against internal photoemission from one group on 12 channels and photoemission from seven groups on silicon. Between channels, a change in the insulator's conduction edge over the channel's valence edge was 0.68 eV off (root mean square), where 0.5 was allowed and predicting no change gives 0.70. A change of insulator was 0.69 eV off for electrons, against 0.64, and 0.87 for holes, against 0.92. Without silica, both were about twice as far off as predicting no change. Against internal photoemission, the conduction edges of insulators other than silica lay 0.5 eV too low on silicon, on average, and 0.5 eV too high on germanium. Barriers for holes were 0.7 eV too high on average, and Al₂O₃'s and HfO₂'s on silicon 0.9 to 2.3 eV too high. Nine of the alloy channels weren't compared, SiGe among them. The channel's gap, which the barrier for electrons subtracts, is unchecked, as are the density, the permittivity and the bonds.", "properties": {}}, "caveats": ["By our own rule, a cell is partly crystallised if its cations' strongest Bragg peak is over half a perfect crystal's. Glassy ones have 0.15 to 0.4 of it, and some lie between.", "The hybrid's gaps of these glasses can miss those of real films by about 2 eV either way. Silica's is 9.9 eV against a measured 8.9 (Afanas'ev and Stesmans, 2000)."], "quench_ps": 13.8, "partly_crystallised": false, "density_g_cm3": 8.446, "optical_permittivity_zz": 4.211, "gap_ev": {"r2scan": 4.407, "hse06": 5.514, "dielectric_dependent_pbe0": 6.166, "dielectric_dependent_pbe0_with_vibrations": 5.679}, "cations": {"Hf": {"anions_around": 6.478, "median_bond_angstrom": 2.12}, "Ta": {"anions_around": 5.8, "median_bond_angstrom": 1.954}}, "largest_force_left_ev_angstrom": 0.041, "structure_from_learned_potential": {"lattice_angstrom": [[11.206, 0.0, 0.0], [0.0, 11.206, 0.0], [0.0, 0.0, 11.206]], "sites_fractional": [["O", 0.7983, 0.7379, 0.9449], ["Hf", 0.77, 0.164, 0.1924], ["Hf", 0.5496, 0.3131, 0.0437], ["Hf", 0.7151, 0.383, 0.5525], ["O", 0.2085, 0.2535, 0.7931], ["O", 0.8391, 0.7904, 0.2374], ["O", 0.1707, 0.7359, 0.6285], ["Hf", 0.7323, 0.8517, 0.0854], ["Hf", 0.259, 0.3005, 0.9793], ["Ta", 0.2809, 0.7658, 0.2997], ["O", 0.4263, 0.3765, 0.7549], ["O", 0.4738, 0.4805, 0.2788], ["Hf", 0.8713, 0.0613, 0.582], ["Ta", 0.3316, 0.7223, 0.5902], ["O", 0.8053, 0.5268, 0.0838], ["O", 0.6937, 0.3377, 0.1485], ["O", 0.1095, 0.8395, 0.3064], ["O", 0.0847, 0.4923, 0.682], ["Hf", 0.5205, 0.2191, 0.7716], ["O", 0.6495, 0.2351, 0.8971], ["Ta", 0.4985, 0.0233, 0.0087], ["Hf", 0.7379, 0.9, 0.3766], ["O", 0.3084, 0.8317, 0.4502], ["O", 0.8449, 0.1851, 0.0191], ["O", 0.2709, 0.354, 0.5559], ["O", 0.6313, 0.6884, 0.1001], ["O", 0.3263, 0.5957, 0.0832], ["O", 0.7405, 0.557, 0.8036], ["O", 0.7844, 0.0577, 0.7511], ["Hf", 0.5453, 0.5167, 0.757], ["O", 0.5596, 0.3407, 0.4835], ["O", 0.579, 0.466, 0.9504], ["Ta", 0.2356, 0.9014, 0.9756], ["O", 0.4477, 0.7152, 0.2724], ["O", 0.3388, 0.0383, 0.0443], ["O", 0.6409, 0.3615, 0.7113], ["O", 0.1929, 0.9954, 0.8369], ["Hf", 0.821, 0.2107, 0.8437], ["O", 0.9749, 0.9375, 0.7233], ["O", 0.6579, 0.9196, 0.9275], ["O", 0.8389, 0.5194, 0.5908], ["O", 0.3639, 0.5883, 0.7072], ["Ta", 0.5664, 0.168, 0.4556], ["O", 0.7636, 0.2106, 0.5523], ["O", 0.1346, 0.1982, 0.0641], ["O", 0.3005, 0.8282, 0.1419], ["Hf", 0.0809, 0.2789, 0.2157], ["O", 0.0421, 0.9679, 0.5101], ["O", 0.4321, 0.8299, 0.6619], ["Hf", 0.7626, 0.6907, 0.5801], ["O", 0.9011, 0.3071, 0.2467], ["O", 0.7092, 0.4883, 0.3691], ["Ta", 0.259, 0.2231, 0.4575], ["O", 0.9418, 0.5252, 0.2905], ["O", 0.8649, 0.0379, 0.3927], ["O", 0.0533, 0.6713, 0.1229], ["O", 0.1327, 0.1491, 0.3512], ["O", 0.609, 0.5725, 0.5883], ["O", 0.7403, 0.9872, 0.2048], ["Hf", 0.309, 0.4754, 0.2235], ["O", 0.8121, 0.8823, 0.5493], ["O", 0.2316, 0.4561, 0.8962], ["O", 0.2264, 0.1188, 0.5878], ["O", 0.6681, 0.7334, 0.4243], ["O", 0.9961, 0.5621, 0.8973], ["Hf", 0.4532, 0.7286, 0.0796], ["Hf", 0.0335, 0.0009, 0.3368], ["Hf", 0.9945, 0.0681, 0.0203], ["Ta", 0.8041, 0.4493, 0.2355], ["O", 0.4109, 0.8487, 0.9407], ["O", 0.6075, 0.0, 0.4297], ["Hf", 0.545, 0.5918, 0.3943], ["O", 0.8866, 0.3628, 0.7824], ["O", 0.2164, 0.3449, 0.3234], ["Hf", 0.1419, 0.5929, 0.9989], ["O", 0.586, 0.1379, 0.0998], ["Hf", 0.0153, 0.8107, 0.594], ["O", 0.9659, 0.1049, 0.1966], ["O", 0.3919, 0.6122, 0.4789], ["O", 0.5462, 0.6743, 0.8789], ["Hf", 0.2548, 0.4379, 0.7156], ["O", 0.5268, 0.1375, 0.6176], ["O", 0.0, 0.1722, 0.6331], ["Hf", 0.8274, 0.8772, 0.815], ["O", 0.1093, 0.9424, 0.0734], ["O", 0.3799, 0.346, 0.109], ["O", 0.0006, 0.1451, 0.8586], ["O", 0.8771, 0.939, 0.9825], ["O", 0.2093, 0.6167, 0.308], ["O", 0.193, 0.7478, 0.9234], ["Ta", 0.1262, 0.1197, 0.7329], ["O", 0.5447, 0.8959, 0.118], ["O", 0.9056, 0.7129, 0.7109], ["O", 0.1516, 0.4193, 0.1137], ["Hf", 0.5377, 0.8489, 0.802], ["Ta", 0.9339, 0.5199, 0.7482], ["Hf", 0.985, 0.6969, 0.2808], ["O", 0.4971, 0.0344, 0.8322], ["O", 0.6788, 0.2045, 0.3338], ["O", 0.4028, 0.1706, 0.3962], ["O", 0.9364, 0.7137, 0.465], ["O", 0.4221, 0.2258, 0.932], ["O", 0.6872, 0.7968, 0.7177], ["Ta", 0.7062, 0.596, 0.9644]]}, "structure_after_r2scan": {"lattice_angstrom": [[11.043, -0.019, 0.063], [-0.019, 11.237, 0.131], [0.063, 0.131, 11.173]], "sites_fractional": [["O", 0.8025, 0.7395, 0.9382], ["Hf", 0.7724, 0.1616, 0.1914], ["Hf", 0.5501, 0.3105, 0.0413], ["Hf", 0.7151, 0.3848, 0.5474], ["O", 0.2114, 0.2474, 0.7892], ["O", 0.8567, 0.8, 0.239], ["O", 0.1667, 0.7405, 0.64], ["Hf", 0.7419, 0.8513, 0.0819], ["Hf", 0.2587, 0.3041, 0.9745], ["Ta", 0.2933, 0.751, 0.3224], ["O", 0.4245, 0.3751, 0.7578], ["O", 0.4638, 0.4803, 0.2907], ["Hf", 0.8802, 0.0689, 0.5678], ["Ta", 0.3281, 0.7308, 0.6003], ["O", 0.8099, 0.5253, 0.0793], ["O", 0.6943, 0.3366, 0.1442], ["O", 0.1186, 0.8227, 0.3242], ["O", 0.0847, 0.4937, 0.6721], ["Hf", 0.5159, 0.2167, 0.7707], ["O", 0.6448, 0.2315, 0.8945], ["Ta", 0.4982, 0.023, 0.0143], ["Hf", 0.7398, 0.9033, 0.3743], ["O", 0.3073, 0.8422, 0.4608], ["O", 0.8429, 0.1771, 0.0119], ["O", 0.2667, 0.3392, 0.5537], ["O", 0.639, 0.6866, 0.0999], ["O", 0.3265, 0.5942, 0.0837], ["O", 0.7363, 0.5675, 0.7947], ["O", 0.7919, 0.0608, 0.7421], ["Hf", 0.5449, 0.5148, 0.7574], ["O", 0.5563, 0.3367, 0.487], ["O", 0.5839, 0.4646, 0.9463], ["Ta", 0.2295, 0.901, 0.0115], ["O", 0.4625, 0.7151, 0.2719], ["O", 0.3397, 0.0341, 0.0657], ["O", 0.6422, 0.3617, 0.7098], ["O", 0.1638, 0.0075, 0.8855], ["Hf", 0.8174, 0.2126, 0.8369], ["O", 0.9922, 0.9495, 0.7138], ["O", 0.6648, 0.9231, 0.9254], ["O", 0.8361, 0.5236, 0.5888], ["O", 0.3646, 0.5842, 0.698], ["Ta", 0.5635, 0.1666, 0.4549], ["O", 0.7736, 0.2182, 0.5437], ["O", 0.1366, 0.1994, 0.0591], ["O", 0.3014, 0.8177, 0.1594], ["Hf", 0.0785, 0.2734, 0.2129], ["O", 0.0407, 0.9714, 0.4904], ["O", 0.4247, 0.8373, 0.6751], ["Hf", 0.7612, 0.6943, 0.5823], ["O", 0.8989, 0.3055, 0.2473], ["O", 0.7037, 0.4867, 0.3658], ["Ta", 0.25, 0.2085, 0.458], ["O", 0.9388, 0.5205, 0.2959], ["O", 0.865, 0.0439, 0.379], ["O", 0.0453, 0.6622, 0.1215], ["O", 0.1346, 0.1355, 0.3399], ["O", 0.6014, 0.5737, 0.5845], ["O", 0.7411, 0.9849, 0.1993], ["Hf", 0.303, 0.4691, 0.2241], ["O", 0.8185, 0.8886, 0.5483], ["O", 0.2264, 0.4576, 0.8879], ["O", 0.2307, 0.102, 0.5941], ["O", 0.6714, 0.7354, 0.424], ["O", 0.9962, 0.5688, 0.8905], ["Hf", 0.456, 0.7264, 0.081], ["Hf", 0.0354, 0.989, 0.3109], ["Hf", 0.0024, 0.0698, 0.0109], ["Ta", 0.8032, 0.4474, 0.2329], ["O", 0.405, 0.8524, 0.9498], ["O", 0.6068, 0.9994, 0.4299], ["Hf", 0.5437, 0.5935, 0.3959], ["O", 0.8857, 0.37, 0.7851], ["O", 0.209, 0.337, 0.3243], ["Hf", 0.1407, 0.593, 0.9973], ["O", 0.5865, 0.1366, 0.1017], ["Hf", 0.0167, 0.818, 0.5801], ["O", 0.9643, 0.1101, 0.1863], ["O", 0.3783, 0.6344, 0.4671], ["O", 0.5435, 0.6778, 0.8863], ["Hf", 0.2518, 0.4302, 0.7077], ["O", 0.5346, 0.1331, 0.6203], ["O", 0.0121, 0.1768, 0.6226], ["Hf", 0.8336, 0.8816, 0.8063], ["O", 0.1027, 0.947, 0.1176], ["O", 0.3801, 0.3488, 0.1059], ["O", 0.9957, 0.1576, 0.8499], ["O", 0.8903, 0.9354, 0.9731], ["O", 0.2053, 0.6079, 0.3106], ["O", 0.1872, 0.758, 0.9396], ["Ta", 0.122, 0.1109, 0.7354], ["O", 0.5506, 0.8917, 0.117], ["O", 0.9077, 0.7229, 0.7074], ["O", 0.1481, 0.4184, 0.1104], ["Hf", 0.5377, 0.8526, 0.8088], ["Ta", 0.9347, 0.5242, 0.7432], ["Hf", 0.9946, 0.689, 0.2854], ["O", 0.492, 0.0348, 0.8378], ["O", 0.6723, 0.2053, 0.3293], ["O", 0.3983, 0.1654, 0.3967], ["O", 0.9319, 0.7113, 0.4672], ["O", 0.4188, 0.2206, 0.9352], ["O", 0.6848, 0.8045, 0.716], ["Ta", 0.7095, 0.599, 0.9614]]}, "run_times": ["r²SCAN and HSE06 on the channel's crystal in our DFT code (8 atoms): 26 s on 16 vCPUs (Intel Xeon).", "melt, quench and vibrations of the glass with PET-MAD, 6 runs (104 atoms): 1,465 to 3,469 s each on 4 vCPUs (AMD EPYC, Intel Xeon).", "r²SCAN relaxation of the glass in our DFT code, 6 runs (104 atoms): 164 to 480 s each on 16 vCPUs (AMD EPYC).", "levels of the glass in our DFT code, once with HSE06 and twice with dielectric-dependent PBE0, 6 runs (104 atoms): 425 to 805 s each on 16 vCPUs (AMD EPYC, Intel Xeon).", "melt and quench of the insulator on the channel with PET-MAD, 10 runs (211 atoms): 622 to 1,787 s each on 16 vCPUs (AMD EPYC, Intel Xeon).", "r²SCAN relaxation of the stack in our DFT code, 10 runs (211 atoms): 132 to 311 s each on 16 vCPUs (AMD EPYC, Intel Xeon)."]}